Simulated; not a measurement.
{"formula": "Ni0.75Mg1.25V2O7", "space_group": "P2_1/c", "property": "random alloy", "of": {"alloy": "(Ni1-xMgx)2V2O7", "x": 0.625}, "method": {"name": "r²SCAN+U (U = 2.4 eV on Ni and 1 eV on V) on a special quasirandom cell of 88 atoms, at 0 K and without the entropy of mixing; the gap is HSE06's without spin–orbit coupling, from that cell's highest filled level to its lowest empty one", "program": "The DFT code, and icet 4.0 for the arrangement", "known_error": "In our tests on 44 magnetic insulators of 3d metals, HSE06 missed the measured gap, mostly an edge of absorption, by 0.7 eV on average, and was usually too wide."}, "notes": ["The gap is that of one small arrangement, whose outermost levels may lie on a few atoms, so it can differ in a larger cell.", "In our tests two codes' mixing energies differed by up to 1.3 meV per atom, which here would be 0.03 eV in the interaction parameter.", "r²SCAN+U can choose the wrong magnetic order for an end member, or give one to a crystal that really has none.", "The distances are means over each shared site's 6 nearest atoms.", "Ni is spread evenly over 2 kinds of site, though real atoms may prefer one.", "The formation energy is relative to hcp Mg, Ni's fitted energy, V's fitted energy and O₂'s fitted energy."], "structure": {"cell": {"a": 6.576, "b": 8.353, "c": 9.415, "beta": 100.34}, "sites": [[{"Ni": 0.375, "Mg": 0.625}, "4e", 0.1466, 0.1215, 0.4635], [{"Ni": 0.375, "Mg": 0.625}, "4e", 0.3054, 0.1117, 0.1804], ["V", "4e", 0.1938, 0.0195, 0.8137], ["V", "4e", 0.3604, 0.7413, 0.0311], ["O", "4e", 0.0279, 0.0808, 0.2474], ["O", "4e", 0.1481, 0.6212, 0.9945], ["O", "4e", 0.1707, 0.1309, 0.9597], ["O", "4e", 0.2538, 0.1408, 0.683], ["O", "4e", 0.3213, 0.6267, 0.652], ["O", "4e", 0.3939, 0.63, 0.3766], ["O", "4e", 0.4288, 0.1291, 0.3973]], "relaxed_in": "r²SCAN+U", "starting_structure": "one between the relaxed Ni2V2O7 and Mg2V2O7, both begun in the structure of Ni2V2O7, which is a measured one from the Crystallography Open Database"}, "values": {"band_gap_eV": 4.16, "mixing_energy_meV_per_atom": 0.1, "interaction_parameter_eV_per_shared_site": 0.002, "formation_energy_eV_per_atom": -2.427, "net_spin_moment_μB_per_atom": 0.0, "mean_sizes_of_spin_moments_in_atomic_spheres_μB": {"Ni": 1.69}, "density_g_per_cm3": 3.76, "volume_Å3_per_atom": 11.56, "volume_above_vegards_law_percent": -0.1, "mean_nearest_neighbour_distances_Å": {"Ni–O": 2.06, "Mg–O": 2.08}}, "ground_state": {"method": "r²SCAN+U", "program": "dft", "energy_above_hull_meV_per_atom": 0}, "notes_on_the_results": {"notes": ["The cell's spins were started in the antiferromagnetic order that was found for Ni2V2O7. No other start was tried, so a lower state may exist, and a real alloy's spins may be disordered. The mixing energy is taken from each end member's own lowest state, which for Mg2V2O7 has no moments.", "The search for the arrangement kept half of the Mg atoms on the sites of each direction of spin, as a random alloy has them on average. The cell is partly ordered, since its pairs' correlations miss a random alloy's by up to 0.56, so its mixing energy may differ from a random alloy's.", "The structure is the supercell's average, in Ni2V2O7's symmetry, and the atoms lie up to 0.04 Å from its sites. A learned potential took the relaxation's first steps, and DFT finished it."]}, "run_times": {"this_property": ["The learned potential PET-OMat, first guess at the structure, which DFT may not use, 2 runs (44 atoms): 14 to 20 s each on 4 vCPUs (AMD EPYC).", "r²SCAN+U single point, 3 runs (44 atoms, spin-polarised): from 74 s (24 k-points) to 4.3 min (72 k-points) on 4 vCPUs, summing to 8.6 min.", "r²SCAN+U single point, 57 runs: from 7 s (44 atoms, 24 k-points, light settings) to 5.9 min (88 atoms, 48 k-points, spin-polarised) on 16 vCPUs, summing to 32 min.", "r²SCAN+U relaxation, 2 runs (spin-polarised): 58 s (44 atoms, 24 k-points, 6 steps) and 7.8 min (88 atoms, 18 k-points, 5 steps) on 16 vCPUs (Intel Xeon).", "r²SCAN+U single point with band energies (44 atoms, 72 k-points, bands at 72 k-points, spin-polarised): 7 s on one H100 GPU.", "r²SCAN+U single point with band energies (44 atoms, 72 k-points, bands at 17 k-points, spin-polarised): 3.8 min on 4 vCPUs (AMD EPYC 9R45).", "r²SCAN+U single point with band energies, 3 runs (spin-polarised): from 63 s (44 atoms, 72 k-points, bands at 20 k-points) to 10 min (88 atoms, 48 k-points, bands at 39 k-points) on 16 vCPUs, summing to 20 min.", "r²SCAN+U single point, 2 runs (44 atoms): 18 s (72 k-points) and 19 s (24 k-points, spin-polarised) on 16 vCPUs (AMD EPYC).", "r²SCAN+U relaxation (44 atoms, 24 k-points, 6 steps): 25 s on 16 vCPUs (AMD EPYC).", "r²SCAN+U single point with band energies, 3 runs (44 atoms, 72 k-points): from 21 s (bands at 34 k-points) to 36 s (bands at 71 k-points) on 16 vCPUs (AMD EPYC), summing to 87 s.", "The learned potential PET-OMat, relaxations of the shaken end members, with the choice of their supercell (88 atoms): 72 s on 4 vCPUs (AMD EPYC).", "icet and the learned potential PET-OMat, search for a special quasirandom structure, and its relaxation to start DFT from, 2 runs (88 atoms): 73 to 74 s each on 4 vCPUs (AMD EPYC).", "HSE06 single point with band energies (88 atoms, 8 k-points, bands at 2 k-points, spin-polarised): 8.4 min on 32 vCPUs (Intel Xeon).", "Together these used 23 vCPU-hours and 7 s of an H100.", "Its runs, timed or not, include those on its pure end members."]}}